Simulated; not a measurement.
{"material": "amorphous C₈₉H₁₁ at 2.505 g/cm³", "nominal_atomic_percent": {"C": 89.0, "H": 11.0}, "how_its_cells_were_made": "Learned potentials (NEPs) cooled 6 melts of about 109 atoms (starting temperature 4000 K) at 35 to 140 K/ps, at the stated density. Of several coolings of each, the amorphous one of lowest energy was annealed by the learned potential PET-MAD. The amorphous ones were 3 from NEP89. VASP, in r²SCAN+rVV10 without spin, then relaxed each glass's atoms at 0 K. Springs hindered gas molecules from forming while it was hot. The density is an input. So fast a quench leaves far more dangling bonds than a real film has, and the composition may really crystallise or unmix.", "cell": "Number 2 of 3. One cell's values scatter about the glass's.", "atoms_in_the_cell": {"C": 97, "H": 12}, "structure": {"method": "A learned potential's quench, last relaxed in r²SCAN+rVV10 by our DFT code.", "cubic_cell_side_angstrom": 9.206, "positions_angstrom": {"C": [[5.37, 4.77, 6.78], [1.93, 3.36, 7.72], [3.38, 1.11, 5.59], [7.5, 6.9, 3.66], [2.93, 9.17, 6.58], [5.34, 4.22, 5.34], [4.78, 3.75, 2.46], [5.65, 0.16, 0.19], [8.01, 2.4, 5.07], [0.56, 9.0, 5.51], [1.64, 7.24, 2.26], [4.31, 2.91, 3.5], [1.05, 3.11, 4.32], [2.76, 7.54, 4.64], [3.94, 2.2, 0.7], [8.46, 1.83, 0.16], [9.05, 4.54, 7.14], [0.27, 0.25, 3.16], [3.95, 2.33, 5.98], [6.24, 5.43, 0.38], [9.15, 1.19, 2.19], [4.45, 6.01, 3.76], [5.52, 8.89, 5.94], [1.99, 2.05, 8.1], [1.33, 9.13, 6.78], [8.28, 7.28, 6.28], [4.1, 8.72, 0.12], [2.13, 7.0, 7.87], [6.23, 0.58, 7.97], [4.51, 3.2, 4.95], [5.73, 6.96, 0.83], [1.22, 6.52, 0.96], [8.95, 7.29, 7.47], [0.11, 2.11, 4.74], [8.92, 7.24, 3.97], [2.21, 6.53, 9.13], [8.71, 1.41, 7.97], [9.15, 2.95, 0.8], [3.44, 7.74, 5.98], [0.43, 2.51, 2.05], [0.25, 7.98, 2.78], [0.87, 1.18, 7.67], [3.54, 1.77, 8.42], [6.47, 5.83, 7.18], [4.37, 7.2, 0.42], [3.94, 4.97, 8.72], [0.48, 0.7, 4.44], [0.37, 5.18, 5.05], [3.23, 4.04, 7.74], [6.69, 6.14, 4.67], [1.84, 5.96, 3.2], [0.98, 3.89, 6.82], [5.31, 6.75, 4.66], [2.93, 8.7, 3.72], [8.54, 5.19, 5.99], [0.62, 6.05, 4.08], [6.31, 4.69, 4.27], [3.3, 9.19, 1.37], [0.96, 5.06, 1.23], [8.42, 7.55, 1.7], [6.39, 0.53, 5.15], [3.53, 6.15, 0.25], [3.2, 6.66, 6.97], [7.5, 1.02, 7.26], [8.63, 4.92, 8.47], [2.73, 8.34, 2.34], [7.34, 3.5, 4.07], [3.92, 5.33, 7.2], [3.69, 1.69, 3.14], [9.2, 7.18, 0.53], [0.12, 4.27, 0.41], [5.41, 5.05, 2.95], [1.14, 3.38, 2.96], [8.3, 0.8, 1.12], [3.34, 0.75, 4.16], [3.59, 1.32, 1.76], [8.97, 7.91, 5.26], [7.3, 1.36, 5.87], [6.46, 8.27, 0.71], [5.47, 3.58, 7.79], [3.82, 0.24, 7.89], [1.5, 4.68, 2.43], [4.16, 2.82, 7.46], [5.18, 0.2, 7.21], [8.52, 6.47, 8.59], [7.61, 6.35, 2.31], [7.38, 6.13, 6.02], [6.27, 5.87, 1.8], [6.28, 0.5, 3.8], [1.36, 4.14, 5.39], [3.13, 6.29, 3.87], [5.19, 4.31, 9.17], [4.88, 7.77, 5.5], [7.26, 5.61, 8.51], [1.04, 7.83, 7.46], [4.67, 3.38, 1.08], [7.65, 8.67, 1.19]], "H": [[2.39, 4.51, 5.31], [8.28, 5.49, 2.33], [6.92, 1.09, 3.16], [6.8, 2.87, 3.37], [6.41, 3.05, 7.71], [8.18, 3.88, 3.51], [5.72, 0.99, 0.88], [7.03, 7.88, 3.56], [1.73, 7.41, 4.92], [5.55, 9.08, 3.32], [5.92, 6.75, 7.39], [0.32, 8.15, 0.13]]}}, "density": {"method": "It's an input.", "g_per_cm3": 2.5}, "pressure": {"method": "The static pressure at that density, in r²SCAN+rVV10 by our DFT code.", "known_error": "It was within 1.5 GPa of VASP's in 19 films. It depends on the quench, and isn't a prediction of a deposited film's stress.", "gpa": 2.0}, "thermal_conductivity": {"method": "Calculated by the harmonic theory of Allen and Feldman, in r²SCAN+rVV10 without spin, by our plane-wave PAW DFT code. That relaxed the cell's atoms again at its volume, to 0.003 eV/Å, and found its force constants by perturbation theory, at 500 eV and the k-point (¼, ¼, ¼). They were interpolated to 4×4×4 wavevectors. The long-ranged forces of the Born charges are left out in this cell, where the filled and empty levels at that k-point, which may be a defect's, lie within 0.5 eV, and the levels there are smeared by 0.05 eV. A mode's diffusivity sums its couplings to the others by the heat flux, and we gave that sum's delta function a Gaussian's standard deviation of 2.8 meV, which is four spacings of the lower half of the modes. The modes have Bose–Einstein statistics, and the structure is frozen at every temperature. Anharmonicity, the long free paths of sound waves, any electrons' heat and a film's interfaces are left out.", "known_error": "It failed its check, and can read far too low. For 17 films of silicon nitride, silicon and carbon at room temperature, it gave a median 0.7 of the measured value, and 0.4 to 1.0 for eight in ten. It told them apart no better than one constant does. Hydrogenated silicon came out at a third of the measured value, and a bulk diamond-like carbon at under a tenth. Three carbon films read 0.8 to 1.5 at room temperature, and 0.4 to 0.9 at 100 K.", "cautions": ["Some of these results are doubtful; see the notes after them."], "at_300_k_w_per_m_k": 1.88, "along_x_y_and_z_at_300_k_w_per_m_k": [1.51, 2.03, 2.09], "by_temperature_w_per_m_k": {"100 K": 0.432, "150 K": 0.815, "200 K": 1.21, "250 K": 1.57, "300 K": 1.88, "400 K": 2.35, "500 K": 2.66, "600 K": 2.87}, "notes_on_the_results": {"cautions": ["In this cell, halving or doubling the Gaussian changes the value at 100 K by 31%."]}}, "notes_on_the_results": {"remarks": ["3 of the 6 melts ended with crystallites or stacked layers, and are left out."]}, "run_times": ["r²SCAN+rVV10 relaxation, perturbation theory and Allen–Feldman sums in our DFT code (109 atoms): 393 s on 16 vCPUs (AMD EPYC)."]}